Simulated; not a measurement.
{"material": "Al0.67Sc0.33N with B on 4.17% of the cation sites, stress-free", "wanted": "its permittivity, stiffness and piezoelectric constants", "series": ["Wurtzites with 2 B on cation sites, in a cell of 48 formula units, stress-free: the host changes", "Al0.67Sc0.33N with n B on cation sites, in a cell of 48 formula units, stress-free: the number n changes", "Al0.67Sc0.33N with 2 X on cation sites, in a cell of 48 formula units, stress-free: the element X changes"], "method": "Plane-wave PAW DFT in our DFT code, at 0 K, in a neutral periodic cell of 48 formula units, Al30Sc16B2N48, with a smooth cutoff centred at 570 eV (510 in HSE06). Structures were searched with the learned potential PET-MAD, and relaxed on the forces of r²SCAN+rVV10. The cations are in one fixed quasi-random arrangement. The cell's a and c are relaxed, and it keeps its hexagonal shape. Values in r²SCAN, PBEsol, LDA and HSE06 are each relaxed again in that functional, on its own lattice. Gaps are between the last filled and the first empty level on four k-points that include Γ, after a search for lower electronic states. Optical permittivities and Born charges are by perturbation theory, on k-points that our DFT code refines. The ions' harmonic response, the stiffness and the Berry phases are by finite differences on the k-point (¼, ¼, ¼), and in HSE06 on those four points.", "definitions": "Permittivities are relative and at fixed strain, stiffnesses are at fixed field, and piezoelectric constants are the proper ones. All are those of one domain, with no part from moving walls, hopping defects or a change of phase. Axis 3 is c, from a cation to the anion that it bonds along c, and the tensors are averaged about it. d33f = e33/C33 and e31f = e31 − e33·C13/C33 are a clamped film's, kt² = e33²/(e33² + ε₀·ε33·C33), and the sound speed is the longitudinal one at open circuit. The effective polar frequency is that at which one vibration with all the Born charges' strength would give the ions' part of the permittivity. The shifts are means along axis 3, for a field or a strain along it, and linearity is tested only there. Coordinations are Hoppe's effective ones.", "known_errors": ["Mean errors of r²SCAN+rVV10 against measurements at room temperature, with marks that were set beforehand: undoped wurtzites' stiffness, 5% on 15 values (mark 10%); undoped wurtzites' piezoelectric constants, 17% on 6 values (mark 20%); undoped wurtzites' static permittivity, 8% on 5 values (mark 15%); AlScN's stiffness, 5% on 14 values (mark 10%) and 8% on 6 changes with doping (mark 50%); AlScN's piezoelectric constants e, 10% on 11 values (mark 20%) and 22% on 2 changes with doping (mark 50%); AlScN's piezoelectric constants d, 13% on 7 values (mark 30%); d33 in wurtzite alloys other than AlScN, 57% on 4 values (mark 30%), which misses; their gain in d33, 37% on 6 changes with doping (mark 50%); AlN alloys' coupling, 36% on 7 values (mark 30%) and 65% on 2 changes with doping (mark 50%), which misses; AlN alloys' sound speed, 6% on 5 values (mark 7%) and 20% on 3 changes with doping (mark 50%); AlN alloys' static permittivity, 19% on 8 values (mark 20%); wurtzites' optical permittivity, 12% on 11 values (mark 10%) and 37% on 5 changes with doping (mark 50%), which misses.", "For AlN and its alloys alone, the sizes were off by these amounts: static permittivity −35 to +15% (9 values); constants e −13 to +24% (14 values); constants d −22 to +28% (9 values); coupling −4 to +94% (7 values); stiffness −16 to +14% (19 values); optical permittivity −6 to −3% (3 values).", "Most alloys' measured values are films' or resonators', and laboratories differ by up to about half, so that error may not all be the method's. Strained films, GaN's piezoelectric constants and hosts other than AlN, GaN and ZnO weren't checked against measurements.", "Against denser k-meshes, in three alloys, the semilocal permittivities, stiffnesses and e33 moved by 0.2% at most, and the shears' e by under 2%.", "In 8 polar cells VASP, along our DFT code's patterns of shifts, differed on average by 12.6% in the ions' part of ε33, 1.2% in e33 and 0.3% in C33.", "In 12 nitride alloys, the standard deviation between two or three quasi-random arrangements was 0 to 8% in e33, 1 to 12% in d33f and 0 to 5% in ε33."], "phases": {"wurtzite": {"static_permittivity_33": {"r²SCAN+rVV10": 14.71, "r²SCAN": 14.81, "PBEsol": 15.92, "LDA": 15.58, "HSE06": 14.7}, "static_permittivity_11": {"r²SCAN+rVV10": 9.77, "r²SCAN": 9.8, "PBEsol": 10.37, "LDA": 10.19, "HSE06": 9.53}, "optical_permittivity_33": {"r²SCAN+rVV10": 5.3, "r²SCAN": 5.28, "PBEsol": 5.83, "LDA": 5.78, "HSE06": 5.03}, "optical_permittivity_11": {"r²SCAN+rVV10": 5.05, "r²SCAN": 5.03, "PBEsol": 5.5, "LDA": 5.46, "HSE06": 4.79}, "e33_C_per_m2": {"r²SCAN+rVV10": 2.83, "r²SCAN": 2.77, "PBEsol": 3.0, "LDA": 3.13, "HSE06": 2.84}, "e31_C_per_m2": {"r²SCAN+rVV10": -0.77, "r²SCAN": -0.74, "PBEsol": -0.81, "LDA": -0.85, "HSE06": -0.77}, "e15_C_per_m2": {"r²SCAN+rVV10": -0.23, "r²SCAN": -0.22, "PBEsol": -0.23, "LDA": -0.24, "HSE06": -0.22}, "d33_pm_per_V": {"r²SCAN+rVV10": 25.6, "r²SCAN": 24.2, "PBEsol": 34.2, "LDA": 36.0, "HSE06": 26.0}, "d31_pm_per_V": {"r²SCAN+rVV10": -9.3, "r²SCAN": -8.7, "PBEsol": -12.3, "LDA": -13.0, "HSE06": -9.4}, "d15_pm_per_V": {"r²SCAN+rVV10": -2.2, "r²SCAN": -2.1, "PBEsol": -2.4, "LDA": -2.3, "HSE06": -2.1}, "d33f_pm_per_V": {"r²SCAN+rVV10": 13.7, "r²SCAN": 13.32, "PBEsol": 16.41, "LDA": 16.63, "HSE06": 13.89}, "e31f_C_per_m2": {"r²SCAN+rVV10": -2.6, "r²SCAN": -2.47, "PBEsol": -2.97, "LDA": -3.19, "HSE06": -2.61}, "thickness_coupling_kt2_percent": {"r²SCAN+rVV10": 23.0, "r²SCAN": 22.0, "PBEsol": 25.9, "LDA": 27.4, "HSE06": 23.3}, "C33_GPa": {"r²SCAN+rVV10": 207, "r²SCAN": 208, "PBEsol": 183, "LDA": 188, "HSE06": 204}, "C11_GPa": {"r²SCAN+rVV10": 301, "r²SCAN": 300, "PBEsol": 284, "LDA": 298, "HSE06": 304}, "C12_GPa": {"r²SCAN+rVV10": 149, "r²SCAN": 145, "PBEsol": 146, "LDA": 156, "HSE06": 147}, "C13_GPa": {"r²SCAN+rVV10": 133, "r²SCAN": 130, "PBEsol": 132, "LDA": 140, "HSE06": 133}, "C44_GPa": {"r²SCAN+rVV10": 104, "r²SCAN": 104, "PBEsol": 99, "LDA": 104, "HSE06": 107}, "sound_speed_along_c_km_per_s": {"r²SCAN+rVV10": 8.9, "r²SCAN": 8.89, "PBEsol": 8.53, "LDA": 8.63, "HSE06": 8.87}, "gap_eV": {"r²SCAN+rVV10": 3.08, "r²SCAN": 3.09, "PBEsol": 2.71, "LDA": 2.69, "HSE06": 4.01}, "lattice_constants_A": {"r²SCAN+rVV10": [3.264, 4.919], "r²SCAN": [3.266, 4.937], "PBEsol": [3.271, 4.894], "LDA": [3.247, 4.84], "HSE06": [3.266, 4.915]}, "what_explains_them_in_r²SCAN+rVV10": {"c_over_a": 1.507, "mean_u": 0.3979, "least_and_most_buckling_of_a_column_A": [0.27, 0.79], "volume_per_cation_site_A3": 22.68, "density_g_per_cm3": 3.39, "by_element": {"Al": {"coordination": 4.0, "bond_A": 1.904, "bader_charge_e": 2.49, "born_charge_11_33_e": [2.64, 2.79], "shift_against_N_pm_per_MV_per_cm": 0.3, "shift_against_N_pm_per_percent_of_strain": 1.16}, "Sc": {"coordination": 4.0, "bond_A": 2.08, "bader_charge_e": 1.88, "born_charge_11_33_e": [3.04, 3.31], "shift_against_N_pm_per_MV_per_cm": 0.55, "shift_against_N_pm_per_percent_of_strain": 2.38}, "B": {"coordination": 3.0, "bond_A": 1.528, "bader_charge_e": 2.23, "born_charge_11_33_e": [2.29, 2.69], "shift_against_N_pm_per_MV_per_cm": 0.16, "shift_against_N_pm_per_percent_of_strain": 0.57}, "N": {"coordination": 3.4, "bond_A": 1.894, "bader_charge_e": -2.28, "born_charge_11_33_e": [-2.76, -2.96]}}, "largest_shear_stress_that_the_held_shape_leaves_GPa": 2.3, "effective_polar_frequency_11_33_per_cm": [607, 462], "ions'_part_of_the_permittivity_33": {"linear": 9.4, "between fields of ±1 MV/cm": 9.39}, "with_the_ions_clamped": {"e33_C_per_m2": -0.47, "C33_GPa": 375}, "ions'_part_of_e33_C_per_m2": {"linear": 3.31, "between strains of ±0.5%": 3.31}}}}, "changes": {"from": "AlN with Sc on 33.3% of the cation sites, stress-free", "the wurtzite phase's static permittivity along c": {"r²SCAN+rVV10": 1.78, "r²SCAN": 1.92, "PBEsol": 2.01, "LDA": 1.82, "HSE06": 1.92, "methods_agree_on_the_sign": "yes"}, "the wurtzite phase's e33, in C/m²": {"r²SCAN+rVV10": 0.31, "r²SCAN": 0.36, "PBEsol": 0.31, "LDA": 0.28, "HSE06": 0.31, "methods_agree_on_the_sign": "yes"}, "the wurtzite phase's d33 with its plane clamped, in pm/V": {"r²SCAN+rVV10": 1.64, "r²SCAN": 2.0, "PBEsol": 1.89, "LDA": 1.34, "HSE06": 1.72, "methods_agree_on_the_sign": "yes"}, "the wurtzite phase's thickness coupling kt², in %": {"r²SCAN+rVV10": 2.0, "r²SCAN": 2.7, "PBEsol": 1.9, "LDA": 1.0, "HSE06": 1.9, "methods_agree_on_the_sign": "yes"}, "the wurtzite phase's C33, in GPa": {"r²SCAN+rVV10": -2, "r²SCAN": -5, "PBEsol": -2, "LDA": 1, "HSE06": -4, "methods_agree_on_the_sign": "too close to tell"}}, "r²SCAN+rVV10_structure_of_the_wurtzite_phase": {"cell_A": [[9.791, 0.0, 0.0], [0.0, 11.305, 0.0], [0.0, 0.0, 9.838]], "fractional_positions": {"Al": "0.0027 0.0101 0.0003; 0.1641 0.2475 0.0034; 0.9979 0.1634 0.2537; 0.9961 0.0104 0.5067; 0.1521 0.2573 0.5001; 0.9924 0.1784 0.7546; 0.1636 0.4191 0.7512; 0.1671 0.9324 0.2556; 0.9924 0.4969 0.5147; 0.0040 0.6755 0.7421; 0.1609 0.9219 0.7476; 0.3334 0.1728 0.2630; 0.5074 0.4070 0.2612; 0.5103 0.2472 0.5012; 0.3378 0.4978 0.0075; 0.5078 0.7455 0.9954; 0.5159 0.9197 0.2595; 0.5164 0.7478 0.5090; 0.5096 0.9102 0.7467; 0.8318 0.2439 0.9981; 0.6740 0.1609 0.2592; 0.6783 0.9978 0.5052; 0.8313 0.2546 0.5096; 0.6706 0.1636 0.7505; 0.6570 0.4961 0.9958; 0.8482 0.9168 0.2618; 0.6827 0.4958 0.5116; 0.8320 0.7504 0.5031; 0.6831 0.6615 0.7532; 0.8423 0.9205 0.7479", "Sc": "0.1523 0.4225 0.2317; 0.9871 0.5019 0.9608; 0.1637 0.7563 0.0154; 0.1554 0.7550 0.4645; 0.3369 0.9988 0.9998; 0.5000 0.2522 0.0010; 0.3410 0.9989 0.4866; 0.3246 0.1662 0.7331; 0.5042 0.4159 0.7367; 0.3497 0.6740 0.2410; 0.3314 0.4944 0.4826; 0.3288 0.6714 0.7387; 0.6737 0.9965 0.9971; 0.8315 0.4143 0.2482; 0.8406 0.7531 0.9996; 0.6754 0.6628 0.2488", "B": "0.9510 0.6498 0.2728; 0.7891 0.3929 0.7719", "N": "0.0018 0.0043 0.1947; 0.1641 0.2374 0.1972; 0.9906 0.1711 0.4482; 0.1427 0.4150 0.4406; 0.9985 0.0141 0.6974; 0.1441 0.2617 0.6921; 0.9988 0.1738 0.9459; 0.1743 0.4129 0.9583; 0.9774 0.5393 0.1900; 0.1810 0.7720 0.2243; 0.9736 0.6521 0.4252; 0.1517 0.9369 0.4444; 0.0149 0.5137 0.7056; 0.1527 0.7652 0.6861; 0.0042 0.6734 0.9295; 0.1568 0.9281 0.9414; 0.3453 0.0069 0.2245; 0.5054 0.2435 0.2163; 0.3299 0.1868 0.4601; 0.5235 0.4106 0.4581; 0.3382 0.9840 0.7013; 0.5127 0.2389 0.6939; 0.3222 0.1722 0.9442; 0.4948 0.4255 0.9451; 0.3460 0.4871 0.2096; 0.5206 0.7678 0.1865; 0.3507 0.6758 0.4579; 0.5262 0.9075 0.4508; 0.3228 0.4934 0.6922; 0.5230 0.7461 0.6998; 0.3424 0.6613 0.9665; 0.5051 0.9019 0.9365; 0.6802 0.9982 0.2105; 0.8351 0.2376 0.1901; 0.6742 0.1628 0.4533; 0.8357 0.4130 0.4552; 0.6749 0.9997 0.7002; 0.8235 0.2686 0.7059; 0.6748 0.1682 0.9400; 0.8056 0.4011 0.9236; 0.6540 0.4886 0.1869; 0.8629 0.7497 0.2149; 0.6732 0.6590 0.4611; 0.8414 0.9165 0.4545; 0.7019 0.4896 0.7053; 0.8375 0.7539 0.6970; 0.6661 0.6564 0.9471; 0.8524 0.9250 0.9385"}}, "run_times": ["one phase's search with PET-MAD, and its r²SCAN+rVV10 relaxations in our DFT code, 2 runs (96 atoms): 182 to 325 s each on 8 vCPUs (AMD EPYC).", "r²SCAN+rVV10 relaxations and responses to fields and strains, for 1 phase, in our DFT code (96 atoms): 679 s on 16 vCPUs (AMD EPYC).", "the phases relaxed again in r²SCAN, in our DFT code, with steps from PET-MAD (96 atoms): 37 s on 8 vCPUs (AMD EPYC).", "r²SCAN relaxations and responses to fields and strains, for 1 phase, in our DFT code (96 atoms): 407 s on 16 vCPUs (AMD EPYC).", "the phases relaxed again in PBEsol, in our DFT code, with steps from PET-MAD (96 atoms): 47 s on 8 vCPUs (AMD EPYC).", "PBEsol relaxations and responses to fields and strains, for 1 phase, in our DFT code (96 atoms): 335 s on 16 vCPUs (AMD EPYC).", "the phases relaxed again in LDA, in our DFT code, with steps from PET-MAD (96 atoms): 52 s on 8 vCPUs (AMD EPYC).", "LDA relaxations and responses to fields and strains, for 1 phase, in our DFT code (96 atoms): 261 s on 16 vCPUs (AMD EPYC).", "HSE06 relaxations and responses to fields and strains, for 1 phase, in our DFT code (96 atoms): 129 s on one H200."]}